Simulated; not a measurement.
{"formula": "Na5BrCl4", "space_group": "R-3m", "property": "refractive index and optical absorption", "method": {"name": "r²SCAN by independent particles, moved to HSE06's gap, without excitons, local fields, phonons or spin–orbit coupling", "program": "dft", "known_error": "In our tests on 54 crystals with direct gaps over 1.2 eV, it missed the refractive index measured below the gap by 3% on average, while Abbe numbers were about a quarter too high, and absorption near the edge was often only half the measured."}, "notes": ["The onsets rest on HSE06's gap, which is too narrow in such halides, and leave out excitons, which lower a real edge and so take back part of that error. In our tests on five, that gap lay from 1.5 eV under the measured edge of absorption to 0.3 above it.", "The remaining notes are on the crystal's structure and ground state.", "The gap of a halide in r²SCAN is typically 25 to 35% too narrow, by our tests."], "caution": "Some of these results are doubtful; see the notes after them.", "values": {"refractive_index_at_long_wavelengths": 1.61, "electronic_permittivity": 2.59, "refractive_index_at_589_nm": 1.63, "birefringence_at_long_wavelengths": 0.0, "birefringence_at_589_nm": 0.0, "abbe_number": 45, "onset_of_direct_absorption_at_1_per_μm_eV": 5.79, "onset_above_band_gap_eV": 0.26, "onset_of_direct_absorption_at_10_per_μm_eV": 6.92, "direct_absorption_at_589_nm_per_μm": 0, "efficiency_of_an_ideal_solar_cell_0.5_μm_thick_by_direct_absorption_percent": 0.0}, "structure": {"cell": {"a": 4.015, "c": 49.162}, "sites": [["Na", "3a", 0, 0, 0], ["Na", "6c", 0, 0, 0.2029], ["Na", "6c", 0, 0, 0.3985], ["Br", "3b", 0, 0, 0.5], ["Cl", "6c", 0, 0, 0.0978], ["Cl", "6c", 0, 0, 0.3007]], "relaxed_in": "r²SCAN", "starting_structure": "a calculated one from the Materials Project"}, "ground_state": {"method": "r²SCAN", "program": "dft", "energy_above_hull_meV_per_atom": 4, "magnetic_order": "none"}, "notes_on_the_results": {"notes": ["Every transition is moved up by 0.48 eV, which makes the least direct gap 5.53 eV, as in HSE06. That is also its band gap.", "The transition across r²SCAN's least direct gap, at Γ, is allowed: its Kane energy 2|p|²/m is 1.41 eV, as a mean over polarisations (2.1 across c and 0.00 along c). That is summed over the 2 transitions within about 0.03 eV of the lowest.", "Some polarisation reaches 1 per μm at 5.63 eV, and at 6.20 eV all of them do, a spread of 0.57 eV. By axis, it is first reached at 5.63 eV across c and 6.20 eV along c.", "Up to 13 eV, the mean ε₂, smoothed by 0.1 eV, has peaks of 4.6 at 9.7 eV and 4.7 at 11.8 eV.", "Spin–orbit coupling, which is left out, narrows the least direct gap by 0.19 eV, and may move the onsets by as much."]}, "run_times": {"this_property": ["HSE06 single point with band energies (10 atoms, 25 k-points, bands at 3 k-points): 7 s on 16 vCPUs (AMD EPYC).", "r²SCAN single point with independent-particle optics (10 atoms, 100 k-points, 83 bands, k·p interpolation between the k-points): 33 s on 4 vCPUs (AMD EPYC).", "r²SCAN single point with independent-particle optics (10 atoms, 100 k-points, 1 k-point for the optics, 25 empty bands): 9 s on 4 vCPUs (AMD EPYC).", "Together these used 4.7 vCPU-minutes."]}}